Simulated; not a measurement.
{"formula": "Pt2SnS6", "space_group": "C2/m", "property": "point defect", "of": {"defect": "Sb on Sn's site"}, "method": {"name": "HSE06 supercell at one k-point, with the atoms held where r²SCAN+rVV10 left them after a search in PBEsol, and corrected for its size", "program": "VASP 6.6.1, with our DFT code for the band gap and the permittivities, and pydefect 0.10.1 for the correction"}, "notes": ["Charges from +1 to −1 were calculated, in a supercell of 54 atoms whose images lie 10.7 Å apart. There, at one mean-value k-point, away from Γ, VASP relaxed ten defect structures with PBEsol, and then, with r²SCAN+rVV10, the best at each charge that the defect held. A relaxation stops, often at its first step in the second functional, once it is predicted to gain under 4 meV more in the first or 8 meV in the second, and that gain is counted. One that runs out of steps may have up to 50 meV left. The size correction (after Kumagai and Oba) uses a static permittivity of 6.4 to 16.0 by axis.", "Only the nearest neighbours are listed, so longer bonds may be left out.", "The remaining notes are on the crystal's structure and ground state.", "The gap in r²SCAN+rVV10 is typically 20 to 30% too narrow, by our tests."], "caution": "Some of these results are doubtful; see the notes after them.", "values": {"host_band_gap_eV": 1.93, "stable_charges": [1, 0, -1], "transition_levels": [{"charges": "+1/0", "above_valence_band_eV": 1.47, "below_conduction_band_eV": 0.46}, {"charges": "0/-1", "above_valence_band_eV": 1.91, "below_conduction_band_eV": 0.01}]}, "structure": {"cell": {"a": 11.417, "b": 3.579, "c": 9.937, "beta": 113.78}, "sites": [["Pt", "4i", 0.3312, 0, 0.6641], ["Sn", "2a", 0, 0, 0], ["S", "4i", 0.0165, 0, 0.2647], ["S", "4i", 0.3206, 0, 0.42], ["S", "4i", 0.3257, 0, 0.9016]], "relaxed_in": "r²SCAN+rVV10", "starting_structure": "a calculated one from the Alexandria database"}, "ground_state": {"method": "r²SCAN+rVV10", "program": "our DFT code", "energy_above_hull_meV_per_atom": 0, "magnetic_order": "none"}, "notes_on_the_results": {"notes": ["VASP then ran HSE06 on three of the defect's structures and on the perfect cell, with the atoms held. Those are the states that were stable in r²SCAN or might become so, and the hybrid hasn't tested any other charge. The valence-band top is the perfect cell's highest level, moved by r²SCAN's step from its k-point to the true top, and the gap of 1.9 eV is HSE06's by our DFT code. These values leave out spin–orbit coupling, which widens the ground state's gap by 0.02 eV.", "As the Fermi level rises through the gap, the defect's charge goes from +1 to 0, then −1. (+1/0) lies 1.47 eV above the valence-band top and 0.46 eV below the conduction-band bottom. (0/−1) lies 1.91 eV above the valence-band top and 0.01 eV below the conduction-band bottom.", "Counting from the valence-band top, the study from r²SCAN+rVV10's energies, in the same gap, has (+1/0) at 1.38 eV; (0/−1) at 1.79 eV.", "At a charge of +1, it has 6 S at 2.53 Å, where Sn had 6 S at 2.56 Å. At a charge of 0, with one unpaired electron and 82% of the atoms' spin on one Sb and six S, it has 6 S at 2.60 Å, where Sn had 6 S at 2.56 Å. At a charge of −1, it has 6 S at 2.65 to 2.69 Å, where Sn had 6 S at 2.56 Å.", "The level (0/−1) lies so near the conduction-band bottom that the charge −1 may not be stable."], "on_the_method": {"known_error": "Twenty donors' levels were 0.13 eV from measured ones on average, but the eight deeper than 0.1 eV were 0.3 off and the worst 1.2."}}, "run_times": {"this_property": ["Our DFT code, r²SCAN single point, 2 runs (9 atoms): 9 s (54 k-points) and 17 s (240 k-points) on 4 vCPUs (AMD EPYC).", "Our DFT code, r²SCAN single point with band energies, 4 runs (9 atoms, 54 k-points): from 10 s (bands at 15 k-points) to 17 s (bands at 103 k-points) on 4 vCPUs (AMD EPYC), summing to 50 s.", "Our DFT code, HSE06 single point with band energies (9 atoms, 120 k-points, bands at 8 k-points): 2.9 min on 16 vCPUs (Intel Xeon).", "Our DFT code, r²SCAN single point with band energies (9 atoms, 135 k-points, bands at 4 k-points): 14 s on 4 vCPUs (Intel Xeon).", "Our DFT code, r²SCAN DFPT Γ-point phonons, permittivity and Born charges with their ground state (9 atoms, 120 k-points, further k-points of its own for the field's response): 1.8 min on 16 vCPUs (Intel Xeon).", "pydefect, finite-size charge corrections, 17 runs: 2 to 4 s each on 4 vCPUs (Intel Xeon), summing to 53 s.", "Its runs, timed or not, include those on the perfect crystal, and the semilocal search for the defect's structures."]}}